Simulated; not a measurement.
{"material": "amorphous Sb₅₄Se₄₆", "family": "selector and phase-change alloys", "design": {"base": "Sb", "second": "Se", "second_percent": 46, "third": null, "third_percent": 0, "fourth": null, "fourth_percent": 0}, "nominal_atomic_percent": {"Sb": 54.0, "Se": 46.0}, "method": "One cell of this glass, which learned potentials quenched from the melt and DFT then relaxed. One cell's values scatter about the glass's. The melts were cooled under a load, which was chosen to bring six trial glasses near their measured densities. So fast a quench leaves more disorder than a real glass has, and the composition may really crystallise or unmix. VASP then calculated the cells in r²SCAN+rVV10 at one k-point, without spin. A cell counts as relaxed if no force is over 0.15 eV/Å. A learned potential proposes how the ions follow a strain or a field, and directions in which it slides are pinned. That can leave one cell's modulus a fifth too high. The moduli are Voigt's averages, an upper bound. Neighbours are counted within 0.4 Å of the sum of their covalent radii but not across four-membered rings, and their means are over the atoms. The mean bond length averages each kind of bond's median. The formation energy is from the elements' crystals and molecules, whose runs had their own cutoff and k-meshes, with no correction. The electrons' responses are plain r²SCAN's. The spectrum is of independent electrons on a finer mesh, with the empty bands raised by HSE06's shift. Tauc's line is fitted where α is 100,000 to 400,000 per cm. The index is at 1550 nm, from that spectrum alone. The index leaves out the defects' absorption, below the Tauc gap or under 0.25 eV in r²SCAN. A nearly gapless cell's index can be a fifth from the others'.", "check_against_measurements": {"summary": "Against measurements on chalcogenide films and glasses, this method's mean error, and its root-mean-square error in a change, were: density 3% low and 4% (32 cases, and 1 with no value); Young's modulus 14% low and 20% (32 cases); index 7% high and 11% (18 cases); dielectric constant κ 4% high and 24% (8 cases, and 2 with no value); Tauc gap 22% low and 29% (27 cases). Over amorphous materials of all sorts, they were 1% high and 2% for 50 bond lengths, and 1% high and 13% for 53 coordination numbers. Between like materials the Tauc gap did no better than predicting no change. There were too few cases to judge dielectric constant κ. No formation energy or thermal conductivity was compared.", "properties": {"density": {"bar": "met", "least_change_taken_as_resolved": "10%"}, "Young's modulus": {"bar": "missed, with an error in a change of 20%, against a bar of 13% and 44% for predicting no change", "least_change_taken_as_resolved": "22%"}, "refractive index": {"bar": "missed, with an error in a change of 11%, against a bar of 3.5% and 22% for predicting no change", "least_change_taken_as_resolved": "13%"}, "mean bond length": {"bar": "missed, with an error in a change of 2.7% among films, against a bar of 2% and 22% for predicting no change", "least_change_taken_as_resolved": "4%"}, "mean coordination number": {"bar": "missed, with an error in a change of 13% (15% among films), against a bar of 10% and 69% for predicting no change", "least_change_taken_as_resolved": "17%"}}, "failed": {"Tauc gap, between like materials": "an error in a change of 29%, against a bar of 9% and 24% for predicting no change"}}, "atoms_in_the_cell": {"Sb": 54, "Se": 46}, "density_g_per_cm3": 5.588, "youngs_modulus_gpa": 27.701, "mean_coordination": 2.74, "mean_bond_length_angstrom": 2.729, "formation_energy_ev_per_atom": -0.113, "refractive_index": 4.206, "bulk_modulus_gpa": 21.328, "shear_modulus_gpa": 10.791, "hse06_gap_between_levels_at_gamma_ev": 0.552, "failures": ["It gave no response to a field. The electrons didn't reach self-consistency."], "structure_from_the_learned_potential": {"cubic_cell_side_angstrom": 14.289, "positions_angstrom": {"Sb": [[11.382, 1.226, 8.725], [10.79, 9.129, 8.795], [10.046, 12.897, 5.815], [9.008, 8.333, 0.852], [3.36, 8.548, 8.746], [3.323, 8.786, 11.76], [6.671, 12.493, 7.713], [12.328, 7.202, 6.194], [0.4, 7.778, 4.629], [3.232, 13.893, 5.306], [8.73, 2.267, 11.377], [5.836, 14.179, 4.178], [0.03, 12.185, 5.392], [12.892, 4.167, 11.086], [4.062, 5.709, 9.303], [2.502, 3.571, 10.907], [14.015, 12.145, 0.906], [6.152, 11.211, 5.087], [11.09, 10.837, 3.101], [1.786, 1.736, 4.116], [0.672, 11.304, 8.089], [3.18, 3.848, 5.526], [3.401, 1.724, 1.696], [8.768, 2.87, 3.178], [13.716, 6.408, 2.22], [10.77, 0.225, 1.154], [5.381, 1.212, 13.298], [9.001, 9.72, 11.058], [3.686, 6.186, 3.146], [9.657, 3.531, 5.83], [0.989, 7.068, 12.271], [13.748, 3.132, 6.098], [6.331, 8.314, 6.018], [6.264, 9.794, 2.167], [6.616, 4.616, 8.536], [3.327, 10.749, 5.355], [10.017, 7.528, 4.51], [13.742, 9.073, 10.872], [7.172, 11.541, 13.26], [7.063, 4.773, 13.514], [10.424, 7.754, 12.637], [1.14, 3.031, 0.34], [7.559, 7.112, 9.695], [5.089, 4.064, 1.848], [10.691, 3.941, 14.063], [5.987, 14.094, 10.823], [3.382, 12.324, 13.813], [7.228, 5.288, 5.799], [11.943, 4.826, 4.559], [0.119, 13.201, 11.228], [10.861, 11.673, 12.315], [3.027, 0.246, 8.071], [6.095, 2.992, 4.276], [3.335, 7.844, 0.775]], "Se": [[2.812, 4.569, 13.362], [7.137, 0.427, 6.389], [1.28, 4.603, 2.502], [5.678, 3.171, 11.514], [13.311, 13.968, 13.498], [5.822, 12.956, 0.739], [8.493, 13.853, 11.528], [11.796, 2.65, 1.759], [1.057, 5.158, 6.402], [11.341, 0.882, 6.098], [8.998, 0.292, 3.094], [6.228, 7.352, 3.111], [12.295, 3.637, 8.251], [8.896, 5.708, 1.259], [11.338, 8.294, 2.252], [1.14, 11.097, 12.384], [12.945, 5.313, 13.555], [0.788, 8.265, 0.711], [7.972, 2.436, 0.004], [12.199, 12.215, 10.16], [3.647, 10.029, 2.159], [3.326, 11.349, 7.993], [5.356, 11.635, 11.37], [9.124, 9.98, 4.691], [3.725, 8.032, 5.898], [0.062, 10.205, 3.628], [6.32, 9.078, 13.853], [9.673, 11.561, 1.086], [8.948, 2.117, 8.709], [1.989, 13.186, 1.662], [0.698, 8.6, 8.142], [9.203, 12.159, 8.173], [12.104, 11.401, 6.497], [3.7, 2.76, 7.815], [12.041, 7.209, 10.062], [0.491, 0.128, 7.8], [11.26, 1.927, 12.009], [6.161, 9.178, 8.579], [8.956, 5.252, 11.668], [2.951, 0.25, 12.433], [9.323, 7.286, 7.676], [5.062, 6.795, 11.478], [0.239, 2.227, 11.533], [12.723, 13.677, 2.701], [12.333, 9.629, 13.211], [0.825, 5.48, 10.037]]}}, "structure_relaxed_by_dft": {"cubic_cell_side_angstrom": 14.476, "positions_angstrom": {"Sb": [[11.672, 1.216, 8.851], [10.875, 9.168, 8.935], [10.235, 12.988, 6.018], [9.075, 8.404, 0.807], [3.472, 8.551, 8.758], [3.342, 8.822, 11.9], [6.785, 12.626, 7.853], [12.55, 7.36, 6.182], [0.437, 7.974, 4.643], [3.318, 14.192, 5.29], [8.896, 2.264, 11.552], [6.024, 14.44, 4.347], [14.442, 12.271, 5.521], [12.955, 4.153, 11.375], [4.11, 5.73, 9.477], [2.331, 3.616, 10.97], [14.188, 12.368, 0.958], [6.196, 11.397, 5.088], [11.181, 11.069, 3.195], [1.823, 1.785, 3.996], [0.709, 11.43, 8.231], [3.142, 3.938, 5.464], [3.412, 1.878, 1.571], [8.979, 3.003, 3.371], [13.916, 6.639, 2.238], [10.895, 0.243, 1.296], [5.467, 0.992, 13.293], [9.174, 9.753, 11.253], [3.83, 6.369, 3.122], [9.773, 3.897, 6.059], [0.951, 7.08, 12.397], [13.793, 3.199, 6.027], [6.461, 8.465, 5.923], [6.261, 10.072, 2.139], [6.64, 4.642, 8.628], [3.355, 11.067, 5.511], [10.201, 7.692, 4.485], [13.963, 9.14, 10.945], [7.292, 11.517, 13.415], [6.996, 4.732, 13.556], [10.628, 7.802, 12.848], [1.054, 3.224, 0.277], [7.678, 7.154, 9.731], [5.19, 4.149, 1.876], [10.612, 4.081, 14.357], [6.395, 14.05, 10.865], [3.392, 12.394, 13.977], [7.156, 5.361, 5.875], [12.035, 5.013, 4.565], [0.033, 13.378, 11.521], [10.996, 11.756, 12.444], [3.164, 0.301, 8.106], [6.174, 3.054, 4.336], [3.301, 8.018, 0.692]], "Se": [[2.834, 4.566, 13.4], [7.18, 0.431, 6.64], [1.34, 4.844, 2.395], [5.699, 3.124, 11.724], [13.364, 14.177, 13.747], [5.944, 12.983, 0.686], [8.767, 13.877, 11.898], [11.737, 2.803, 1.922], [0.988, 5.171, 6.35], [11.566, 0.756, 6.277], [9.163, 0.418, 3.303], [6.303, 7.582, 3.129], [12.609, 3.615, 8.31], [8.877, 5.859, 1.32], [11.473, 8.525, 2.284], [1.077, 11.29, 12.689], [13.223, 5.325, 13.707], [0.761, 8.452, 0.704], [8.166, 2.578, 0.042], [12.393, 12.318, 10.341], [3.641, 10.177, 2.098], [3.367, 11.522, 8.126], [5.539, 11.663, 11.475], [9.213, 10.098, 4.781], [3.801, 8.205, 5.974], [0.038, 10.395, 3.659], [6.385, 9.038, 14.077], [9.834, 11.911, 1.212], [9.222, 2.037, 8.927], [2.038, 13.381, 1.61], [0.796, 8.701, 8.233], [9.296, 12.314, 8.385], [12.25, 11.382, 6.597], [3.749, 2.844, 7.732], [12.242, 7.321, 10.155], [0.638, 0.075, 8.013], [11.351, 1.996, 12.391], [6.283, 9.153, 8.574], [8.967, 5.141, 11.789], [3.069, 0.152, 12.571], [9.52, 7.205, 7.837], [5.167, 6.941, 11.561], [0.2, 2.243, 11.797], [12.915, 13.921, 2.783], [12.478, 9.641, 13.337], [0.717, 5.545, 10.179]]}}, "run_times": ["melt and quench on a learned NEP in LAMMPS, and an anneal on PET-MAD-S 1.6, 6 runs (100 atoms): 1,095 to 1,286 s each on 4 vCPUs (AMD EPYC).", "r²SCAN+rVV10 relaxation in VASP, 6 runs (100 atoms): 330 to 2,841 s each on 16 vCPUs (AMD EPYC, Intel Xeon).", "r²SCAN response to a field in VASP, with no result, 2 runs: 4,171 to 6,886 s each on 16 vCPUs (AMD EPYC, Intel Xeon).", "r²SCAN+rVV10 elastic constants in VASP, 6 runs (100 atoms): 810 to 1,522 s each on 16 vCPUs (AMD EPYC, Intel Xeon).", "HSE06 levels in VASP, 4 runs (100 atoms): 167 to 272 s each on 16 vCPUs (AMD EPYC, Intel Xeon).", "r²SCAN optical spectrum in VASP, 4 runs (100 atoms): 424 to 766 s each on 16 vCPUs (AMD EPYC, Intel Xeon).", "r²SCAN response to a field in VASP, 2 runs (100 atoms): 2,387 to 7,623 s each on 16 vCPUs (AMD EPYC, Intel Xeon).", "r²SCAN+rVV10 force constants in VASP, 2 runs (100 atoms): 392 to 606 s each on 16 vCPUs (AMD EPYC)."]}